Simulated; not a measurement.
{"formula": "Cr6Ni16Si7", "space_group": "Fm-3m", "property": "plasma frequency and Fermi velocity", "method": {"name": "r²SCAN", "program": "The DFT code and BoltzTraP2 26.3.1", "known_error": "In our tests on 28 metals, its plasma frequencies missed the measured ones by 13% in the median and were mostly too high, most of all in the magnets Fe and FeSn, at 1.7 and 2.6 times the measured."}, "notes": ["BoltzTraP2 interpolated the bands from 1063 irreducible k-points. The sums over the Fermi surface are at 300 K, without spin–orbit coupling, averaged over magnetic domains. The plasma frequency is Drude's, unscreened. All electrons are taken to have one mean free path λ, which isn't calculated. Correlations that make electrons heavier are left out.", "These are the figures of the magnetic order that is given, and can change much with that order.", "The remaining notes are on the crystal's structure and ground state.", "r²SCAN can give a metal moments that are too large, or that the real one lacks, and can choose the wrong order."], "caution": "The crystal's structure or ground state is in some doubt; see the notes after the results.", "values": {"plasma_frequency_eV": 2.03, "rms_fermi_velocity_1e5_m_per_s": 1.76, "resistivity_times_mean_free_path_1e-16_ohm_m2": 23.8, "spin_polarisation_of_current_percent": -2}, "structure": {"cell": {"a": 11.031}, "sites": [["Cr", "24e", 0.3084, 0, 0], ["Ni", "32f", 0.1174, 0.1174, 0.1174], ["Ni", "32f", 0.3316, 0.3316, 0.3316], ["Si", "4a", 0, 0, 0], ["Si", "24d", 0, 0.25, 0.25]], "relaxed_in": "r²SCAN", "starting_structure": "a calculated one from the Materials Project"}, "ground_state": {"method": "r²SCAN", "program": "dft", "energy_above_hull_meV_per_atom": 0, "magnetic_order": "ferrimagnetic"}, "notes_on_the_results": {"notes": ["The mean plasma frequency is 1.42 eV for the majority spin and 1.45 eV for the minority spin, which add in squares. In these sums the two spins have 0.33 and 0.26 states per eV and atom, with root-mean-square velocities of 1.65 and 1.89 × 10⁵ m/s. With one relaxation time, the current's spin polarisation is 2%, in favour of the minority spin.", "The remaining notes are on the crystal's structure and ground state.", "A non-collinear magnetic order, of which none was calculated, is likely to be lower.", "In its magnetic order, a distortion shifts atoms by up to 0.03 Å, which is averaged out in the structure that is given."]}, "run_times": {"this_property": ["r²SCAN single point with band energies, 19 runs (29 atoms, 432 k-points, spin-polarised): from 63 s (bands at 30 k-points) to 3.1 min (bands at 177 k-points) on 16 vCPUs (AMD EPYC), summing to 43 min.", "BoltzTraP2, band interpolation and Boltzmann transport, 5 runs (29 atoms): from 6 s (22 bands, 30 irreducible k-points) to 20 s (22 bands, 1,063 irreducible k-points) on 4 vCPUs (AMD EPYC), summing to 50 s.", "Together these used 11 vCPU-hours."]}}